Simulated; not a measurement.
{"formula": "CaMgSi2O6", "space_group": "C2/c", "property": "the elastic constants, and the bulk, shear and Young's moduli", "method": {"name": "small strains, starting from the crystal as relaxed in optB86b-vdW", "program": "VASP 6.6.1", "run_in": "optB86b-vdW", "as_run": ["VASP strained the relaxed crystal, in optB86b-vdW."], "in_general": "The cell is strained slightly along each independent direction, its atoms are relaxed, and the elastic constants are read from the stresses, in the ground state's own method and magnetic order. The moduli are Hill's means for a dense polycrystal at 0 K. They say how a perfect crystal gives at first, and nothing of when it yields or breaks. Our DFT code, VASP or ABINIT gives the forces and stresses, and our own scripts fit the constants to them. Outside our DFT code they also relax the atoms, and they correct VASP's stress for its cutoff."}, "notes": ["VASP strained the relaxed crystal, in optB86b-vdW."], "values": {"bulk_modulus_in_GPa": 112, "shear_modulus_in_GPa": 70, "Young's_modulus_in_GPa": 174}, "structure": {"cell": {"a": 9.793, "b": 8.911, "c": 5.274, "beta": 105.74}, "sites": [["Ca", "4e", 0, 0.1978, 0.25], ["Mg", "4e", 0, 0.5911, 0.25], ["Si", "8f", 0.2137, 0.0944, 0.7695], ["O", "8f", 0.1151, 0.4114, 0.1424], ["O", "8f", 0.1381, 0.252, 0.676], ["O", "8f", 0.1481, 0.0199, 0.0057]], "relaxed_in": "optB86b-vdW", "starting_structure": "a measured one from the Crystallography Open Database"}, "notes_on_the_results": {"notes": ["Elastic constants in GPa (atoms relaxed under strains of about 1%, x along a and y in the plane of a and b): C₁₁ = 210, C₁₂ = 74.6, C₁₃ = 58.6, C₂₂ = 175, C₂₃ = 61.7, C₃₃ = 261, C₄₄ = 78.7, C₅₅ = 55.7, C₆₆ = 75.2, C₁₅ = 18.0, C₂₅ = 9.6, C₃₅ = 20.6, C₄₆ = 4.2.", "A polycrystal, by Hill's mean: bulk modulus 112 GPa, shear modulus 70.1 GPa, Young's modulus 174 GPa, Poisson's ratio 0.24."]}, "run_times": {"this_calculation": ["The learned potential PET-OMat, finite-difference Hessian to precondition DFT's relaxation, 9 runs (20 atoms): 11 to 14 s each on 4 vCPUs (AMD EPYC), summing to 1.9 min.", "VASP, optB86b-vdW relaxation in a fixed cell for the elastic constants, 9 runs (20 atoms, 90 k-points): from 2.4 min (2 steps) to 7.9 min (3 steps) on 32 vCPUs, summing to 47 min.", "Together these used 25 vCPU-hours."]}}